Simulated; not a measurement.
{"defect": "a dangling bond on Si, backed by three N", "place": "4.5 Å into the amorphous Si₃N₄ from interface 1, GaN(1-100) under Si₃N₄", "stack": "Si₃N₄ on GaN(1-100)", "series": ["the dangling bonds of one stack, in a stack of Si₃N₄ on GaN(1-100)"], "model": "The clean cell has 298 atoms and is 12.7 × 10.4 Å in the plane. It repeats 13 Å of GaN and 11 Å of amorphous Si₃N₄, with no vacuum. In the plane the GaN has r²SCAN's lattice constant (a = 3.184 Å). The film is one small, fully bonded network of about 2.8 g/cm³, which stands in for the glass. 10% of its atoms are H, which its band edges and permittivity leave out. Each face has seven Ga–N and seven N–Si bonds to the film. In r²SCAN the highest filled level, which lies mostly on N in the film, is 0.8 eV over the channel's valence edge. One H bridges Ga and Si. The cell is one of 48 networks that were annealed by switching bonds under a model of springs, with 18 H atoms on chosen sorts of site. The learned potential PET-MAD relaxed the lowest, and r²SCAN chose among eight for a low energy, a clean gap, a small field in the channel and a usual density. The cell was aged until 47 anneals and pushes with PET-MAD proposed nothing that r²SCAN put 0.01 eV lower. r²SCAN then relaxed its atoms and its period. A real interface has many local structures, and this is only one.", "method": "Plane-wave PAW DFT in our DFT code, with waves that fade out about a cutoff of 510 eV and end at 561, the one k-point (¼, ¼, ¼) and 0.01 eV of Gaussian smearing. The meta-GGA r²SCAN and the screened hybrid HSE06 each relaxed all the atoms, at a fixed lattice. The learned potential PET-MAD, which knows no charge, relaxed 12 starts near this site and proposed 3 forms. Rough neutral single points, and then the relaxed states' orbitals, suggested which charges could be stable with the Fermi level between about 0.5 and 4.8 eV on HSE06's scale below. No charge past ±4 was tried, nor past ±2 in a cell that differs from the clean one only by an O atom or an added H. r²SCAN relaxed the likeliest forms, and some that were built by rule, with the charge +1, 0 or −1. HSE06 relaxed the lowest of them and further starts, with the charge +1, 0 or −1. Each charge's lowest state was then solved again, in every functional, with a free spin and a search for lower electronic states. A charge counts only if it stays at the defect. Its periodic images are removed by this study's own solution of Komsa and Pasquarello's model, with a Gaussian charge and a fitted dipole between layers of calculated permittivity, lined up at the far atoms. As a check, HSE06 relaxed each state again in a cell of twice the area, without that search. A layer's band edges are calculated apart, in the same functional on a k-mesh, and lined up by the potential at its inner atoms. They are the bulk material's, and lack a thin layer's confinement, though a monolayer's are those of the lone sheet. A crystal's have r²SCAN's shift from spin–orbit coupling, which nothing else has, and a glass's lie in the tails of its bands. No energy has vibrations or temperature.", "known_errors": "Against 10 measured levels of dangling bonds at Si and SiC under SiO₂, HSE06 was 0.58 eV off on average (28% of the gap). That failed our check, as it did no better between like cases than predicting no change. On Si its +1/0 levels were on average 0.31 eV too low (28%), and its 0/−1 levels 0.13 eV too high (12%). On SiC those of a C adatom over a second-layer C, which may not be the measured centre, were 2.01 eV too high (62%). On the hollow site, which was tried afterwards, its +1/0 level was 0.43 eV too low (13%), and its 0/−1 level 0.92 eV too high (28%). Against 46 measured levels of main-group defects in bulk crystals, placed in the middle of such stacks' channels, HSE06 gave a value for 43, and was 0.13 eV off on average (7% of the gap). That missed our marks, but beat predicting no change between like cases. Against 24 measured levels of transition metals placed likewise, HSE06 was 0.18 eV off on average (13% of the gap). That passed our check. Against 9 measured levels in insulators, which are less surely assigned, HSE06 gave a value for 7, and was 0.54 eV off on average (8% of the insulator's calculated gap), mostly too low. That missed our marks, but beat predicting no change between like cases. Against 36 measured valence offsets at insulators, HSE06 was 0.73 eV off on average (36% of their size), mostly too low. That missed our marks, but beat predicting no change between like cases. HSE06's isotropic hyperfine couplings were a median of 22% from 9 measured ones. That missed our marks, but beat predicting no change between like cases. At the nitride's K centre (a dangling bond on Si with three N behind it), HSE06 had the neutral's spin on that Si, as measured, at 6 of 6 sites, and the measured negative U at 2 of 6 sites (with no value at 1). The mean of its two levels was 1.22 eV too low (27% of the gap). This is no independent check. A 4×4 k-mesh moved r²SCAN's formation energies of seven defects by up to 0.03 eV (about 1%) in a stack on Si that is 12 Å wide, and a Si vacancy's by 0.18 eV (about 5%) in one of 11 Å. The search for forms had one round unless the method says two, and it can miss a lower one, above all in a glass. After one round, a harder search put some charge over 0.1 eV lower in r²SCAN in 18 of 70 random defects, by 0.55 eV on average (19% of those formation energies) and up to 1.3. After two, a third round did so in 8 of 50 others, by 0.47 eV on average (23% of those formation energies) and up to 1.0. A state with fewer than two unpaired electrons had our DFT code's light search for lower electronic states, and its standard one lowered none of 180 such states. In 139 defects, VASP's r²SCAN levels on the same structures differed by 0.02 eV on average (0.8% of the first layer's HSE06 gap).", "notes": ["It was made by taking an H atom off, so its formation energy counts from the passivated site.", "The defect may have further levels in its own layer's wider gap, since a charge whose orbital lies in the bands of GaN can't be kept on it here.", "In HSE06 the valence band of amorphous Si₃N₄ reaches into the gap of GaN, to 0.76 eV, so a level or a Fermi level under that lies in that band.", "At a level outside the gap of GaN, one of the two charges would in time give its carrier to those bands. It stays at the defect here, since this thin cell's gap is wider or its own atoms hold it."], "conventions": "Edges, levels and orbitals count from each functional's own valence edge of GaN, where that layer comes nearest to the defect. A formation energy has the Fermi level there, and exchanges atoms with H₂ molecules. Atoms keep their numbers in the clean stack. The near atoms' places count from the defect's centre, with z across the layers. Each is at its periodic image nearest that, so a bond may cross the cell's edge. An IAO charge is an atom's charge in our DFT code's intrinsic atomic orbitals. A distortion includes any shift of whole layers against each other, which so small a cell can exaggerate.", "the_site_in_the_clean_stack_in_HSE06": {"atoms": [{"atom": "H166", "bonds_angstrom": ["Si 1.457"], "iao_charge": -0.14}, {"atom": "Si165", "bonds_angstrom": ["H 1.457", "N 1.687", "N 1.722", "N 1.793"], "bond_angles_degrees": [99.5, 105.4, 106.2, 108.4, 110.7, 125.2], "iao_charge": 1.27}]}, "band_edges_eV": {"HSE06": {"GaN": {"valence": 0.0, "conduction": 3.21}, "amorphous Si₃N₄": {"valence": 0.76, "conduction": 5.21}}, "HISS": {"GaN": {"valence": 0.0, "conduction": 4.06}, "amorphous Si₃N₄": {"valence": 0.7, "conduction": 5.98}}, "TASK": {"GaN": {"valence": 0.0, "conduction": 3.11}, "amorphous Si₃N₄": {"valence": 0.85, "conduction": 5.36}}, "r²SCAN": {"GaN": {"valence": 0.0, "conduction": 2.36}, "amorphous Si₃N₄": {"valence": 0.82, "conduction": 4.37}}, "G₀W₀ from HSE06, in the bulk crystal, on HSE06's scale, with no like correction to the defect's levels": {"known_error": "G₀W₀'s edges aren't shown to be better than the hybrids'. It has no vertex terms or vibrations, its gap of Si is 1.41 eV, or 26% over the 1.12 measured at room temperature, and a start from r²SCAN made seven crystals' gaps 6 to 15% narrower.", "GaN": {"valence": -0.8, "conduction": 3.11}}}, "lowest held charges as the Fermi level rises through the gap of GaN": {"HSE06": ["+1"], "HISS": ["+1", "0", "−1"], "TASK": ["+1", "0", "−1"], "r²SCAN": ["+1"]}, "charge_transition_levels": [{"charges": "+1/0", "eV": {"HSE06": 3.24, "HISS": 3.59, "TASK": 2.75, "r²SCAN": 2.47}, "against GaN": {"over the conduction edge": ["HSE06", "r²SCAN"], "in the gap": ["HISS", "TASK"]}, "in_HSE06": {"both_charges_can_be_the_lowest": false, "mass_weighted_distortion_angstrom_root_u": 6.8, "note": "The two charges differ in their bonds, so the distortion and any relaxation energy include that rebonding, which may have a barrier.", "from the edges of GaN, eV": {"over_valence": 3.24, "under_conduction": -0.03}, "from the edges of amorphous Si₃N₄, eV": {"over_valence": 2.48, "under_conduction": 1.97}, "at the fixed atoms of charge 0": {"vertical_level_eV": 0.81, "relaxation_energy_eV": 2.43}, "eV in a cell of twice the area": 3.25}}, {"charges": "+1/−1", "eV": {"HSE06": 3.22, "HISS": 3.68, "TASK": 2.93, "r²SCAN": 2.59}, "against GaN": {"over the conduction edge": ["HSE06", "r²SCAN"], "in the gap": ["HISS", "TASK"]}, "in_HSE06": {"both_charges_can_be_the_lowest": true, "mass_weighted_distortion_angstrom_root_u": 8.1, "note": "The two charges differ in their bonds, so the distortion and any relaxation energy include that rebonding, which may have a barrier.", "from the edges of GaN, eV": {"over_valence": 3.22, "under_conduction": -0.01}, "from the edges of amorphous Si₃N₄, eV": {"over_valence": 2.46, "under_conduction": 1.98}, "eV in a cell of twice the area": 3.22}}, {"charges": "0/−1", "eV": {"HSE06": 3.21, "HISS": 3.78, "TASK": 3.1, "r²SCAN": 2.7}, "against GaN": {"in the gap": ["HSE06", "HISS", "TASK"], "over the conduction edge": ["r²SCAN"]}, "in_HSE06": {"both_charges_can_be_the_lowest": false, "mass_weighted_distortion_angstrom_root_u": 1.9, "from the edges of GaN, eV": {"over_valence": 3.21, "under_conduction": 0.0}, "from the edges of amorphous Si₃N₄, eV": {"over_valence": 2.45, "under_conduction": 2.0}, "at the fixed atoms of charge −1": {"vertical_level_eV": 2.09, "relaxation_energy_eV": 1.12}, "eV in a cell of twice the area": 3.19}}], "U = E(q+1) + E(q−1) − 2E(q), in eV, by q": {"0": {"HSE06": -0.03, "HISS": 0.18, "TASK": 0.35, "r²SCAN": 0.23}}, "charge_states": [{"charge": "+1", "formation_energy_eV": {"HSE06": -1.67, "HISS": -1.93, "r²SCAN": -0.96}, "in_HSE06": {"net_spin_moment_mu_B": 0, "atoms": [{"atom": "Si165", "bonds_angstrom": {"N175": 1.647, "N268": 1.717, "N297": 1.78, "N177": 1.845}, "bond_angles_degrees": [83.7, 89.9, 99.9, 106.0, 124.8, 152.1], "iao_charge": 1.49, "iao_charge_in_the_clean_stack": 1.27}], "new_bonds_angstrom": {"Si165–N177": 1.84, "Si204–N250": 2.06}, "largest_move_of_a_host_atom_angstrom": {"within 5 Å": 1.88, "beyond": 0.24}, "included_correction_for_periodic_images_eV": 0.12, "near_atoms_angstrom": {"Si165": [-0.72, -0.21, 0.27], "N175": [-0.47, -0.49, -1.34], "N297": [-1.0, 1.55, 0.23], "N268": [-0.27, -1.66, 1.08], "H176": [-0.14, -1.44, -1.49], "N177": [-2.32, -0.45, 1.15], "Si210": [0.03, 2.72, -0.74], "Si238": [-0.61, 0.48, -2.76], "Si226": [-2.57, 1.25, 0.95], "N275": [0.01, 2.07, -2.38], "N264": [1.43, 2.91, 0.3], "Si201": [0.9, -2.77, 1.46], "Si204": [-1.94, -2.31, 1.33], "N289": [3.31, 0.39, -0.05], "N248": [2.25, -2.53, 0.36], "Si229": [2.84, 1.87, 0.72], "N286": [2.43, 1.32, 2.39]}}, "change of HSE06's formation energy in a cell of twice the area, eV": -0.01}, {"charge": "0", "formation_energy_eV": {"HSE06": 1.56, "HISS": 1.67, "r²SCAN": 1.51}, "in_HSE06": {"net_spin_moment_mu_B": 1, "atoms": [{"atom": "Si165", "bonds_angstrom": {"N175": 1.695, "N268": 1.733, "N297": 1.811}, "bond_angles_degrees": [98.4, 103.2, 125.6], "iao_charge": 1.12, "iao_charge_in_the_clean_stack": 1.27}], "largest_move_of_a_host_atom_angstrom": {"within 5 Å": 0.19, "beyond": 0.03}, "hirshfeld_spins": {"Si165": 0.56}, "hyperfine_couplings_MHz": [{"atom": "Si165", "isotope": "Si-29", "isotropic": -781.1, "principal_values": [-914.4, -715.1, -713.8]}, {"atom": "N297", "isotope": "N-14", "isotropic": 24.8, "principal_values": [21.2, 21.5, 31.9]}, {"atom": "N175", "isotope": "N-14", "isotropic": 21.8, "principal_values": [19.8, 19.9, 25.8]}, {"atom": "N268", "isotope": "N-14", "isotropic": 20.8, "principal_values": [18.3, 18.7, 25.5]}], "localised_orbitals": [{"eV": 1.27, "spin": "up", "filling": 1.0, "share_on_the_near_atoms": 0.84, "largest_shares": {"Si165": 0.47, "N297": 0.08}}, {"eV": 4.07, "spin": "down", "filling": 0.0, "share_on_the_near_atoms": 0.81, "largest_shares": {"Si165": 0.45}}], "included_correction_for_periodic_images_eV": 0.0, "near_atoms_angstrom": {"Si165": [0.0, 0.0, 0.0], "N175": [-0.77, -0.45, -1.44], "N268": [-0.12, -1.43, 0.98], "N297": [-0.87, 1.56, 0.29], "H176": [-1.71, -0.82, -1.32], "Si226": [-2.4, 1.15, 1.02], "Si210": [0.05, 2.76, -0.71], "Si204": [-1.73, -1.99, 1.27], "Si238": [-0.67, 0.54, -2.81], "N177": [-2.55, -0.49, 1.39], "Si201": [0.94, -2.68, 1.4], "N275": [0.01, 2.1, -2.38], "N264": [1.49, 2.98, 0.28], "N248": [2.31, -2.48, 0.32], "N289": [3.4, 0.44, -0.07], "Si229": [2.87, 1.9, 0.7], "N286": [2.44, 1.33, 2.37]}}, "change of HSE06's formation energy in a cell of twice the area, eV": 0.0}, {"charge": "−1", "formation_energy_eV": {"HSE06": 4.77, "HISS": 5.44, "r²SCAN": 4.21}, "in_HSE06": {"net_spin_moment_mu_B": 0, "atoms": [{"atom": "Si165", "bonds_angstrom": {"N175": 1.762, "N268": 1.816, "N297": 1.989}, "bond_angles_degrees": [89.4, 95.8, 116.6], "iao_charge": 0.66, "iao_charge_in_the_clean_stack": 1.27}], "largest_move_of_a_host_atom_angstrom": {"within 5 Å": 0.32, "beyond": 0.11}, "localised_orbitals": [{"eV": 2.53, "spin": "both", "filling": 1.0, "share_on_the_near_atoms": 0.88, "largest_shares": {"Si165": 0.5, "N297": 0.08}}], "included_correction_for_periodic_images_eV": 0.12, "near_atoms_angstrom": {"Si165": [0.24, 0.04, -0.05], "N175": [-0.81, -0.42, -1.39], "N268": [-0.1, -1.43, 0.96], "N297": [-0.91, 1.63, 0.27], "H176": [-1.77, -0.61, -1.16], "Si226": [-2.36, 1.15, 0.99], "Si210": [0.03, 2.75, -0.7], "Si204": [-1.69, -1.95, 1.25], "Si238": [-0.69, 0.54, -2.77], "N177": [-2.54, -0.48, 1.37], "Si201": [0.95, -2.67, 1.39], "N275": [-0.02, 2.13, -2.4], "N264": [1.48, 3.01, 0.27], "Si229": [2.8, 1.85, 0.66], "N248": [2.33, -2.5, 0.32], "N289": [3.46, 0.43, -0.08], "N286": [2.44, 1.32, 2.37]}}, "change of HSE06's formation energy in a cell of twice the area, eV": -0.02}], "agreement_of_the_functionals": {"formation_energies_of_one_sign": "3 of 3"}, "run_times": ["r²SCAN relaxation in our DFT code, 7 runs (297 to 298 atoms): 88 to 205 s each on 16 vCPUs (AMD EPYC).", "search of the defect's forms with the learned potential PET-MAD (297 atoms): 793 s on 16 vCPUs (Intel Xeon).", "r²SCAN single point with a search for lower states in our DFT code, 4 runs (297 to 298 atoms): 146 to 188 s each on 16 vCPUs (AMD EPYC).", "r²SCAN rough single points on the proposed forms in our DFT code (297 atoms): 78 s on 16 vCPUs (AMD EPYC).", "HSE06 relaxation in our DFT code, 4 runs (297 to 298 atoms): 16 to 36 s each on one H200.", "HSE06 single point with a search for lower states in our DFT code, 6 runs (297 to 298 atoms): 39 to 55 s each on one H200.", "HISS single point with a search for lower states in our DFT code, 4 runs (297 to 298 atoms): 54 to 83 s each on one H200.", "TASK single point with a search for lower states in our DFT code, 4 runs (297 to 298 atoms): 143 to 238 s each on 16 vCPUs (AMD EPYC).", "HSE06 relaxation in our DFT code, 4 runs (595 to 596 atoms): 509 to 1,832 s each on 60 vCPUs (AMD EPYC)."]}